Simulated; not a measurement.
{"fragment": "CH2OH", "formula": "CH3O", "covered_by": "(EtCp)*, 3 in the cell, or 1.6 a nm²", "abbreviations": {"EtCp": "ethylcyclopentadienyl, C7H9"}, "face": "Ir(211)", "about": "Part of a network of reactions for the thermal atomic layer deposition of Ir on itself. The slab was cut from the crystal at rev-vdW-DF2's lattice (a = 3.859 Å), and is 8.5 Å thick, with its lowest 50% of atoms held. It has (111) terraces three atoms wide, between (100) steps. In rev-vdW-DF2's tests of this slab with Cl, CO and an adatom, a finer k-mesh than the energies' moved an energy of adsorption by up to 0.008 eV (0.4%), a wider cell (where the site was the same) by 0.009 eV (0.5%), and more held layers by 0.02 eV (1.2%), where the percentages are of those energies' mean size.", "method": "Plane-wave PAW DFT in our DFT code. rev-vdW-DF2 made the structures and vibrations, from starts that learned potentials proposed, and r²SCAN+rVV10, optB88-vdW and RPBE are single points on those structures. optB88-vdW is close kin to rev-vdW-DF2, so their agreement shows little. RPBE has no dispersion, so it binds large fragments too weakly, to the slab and to each other. A star marks what is adsorbed. Energies are electronic, with no zero-point energy unless they say so. PET-MAD ran with D3 dispersion. The slab is Ir120, with its lowest 60 atoms held, in a cell of 1.82 nm² by 25 Å, with a dipole correction. Its k-mesh is 2×2 shifted for structures and 2×2 shifted for energies, which are extrapolated from a Gaussian smearing of 0.2 eV. Each energy had a search for lower electronic states. rev-vdW-DF2's also tested for a magnet, and the other methods have spin only where it found one. In a bond or a structure the slab's atoms are marked (s) and the layer's (l), and z is from the slab's highest atom under the layer alone. Atoms count as bonded within 1.22 times the sum of their covalent radii plus 0.1 Å, and hollows of different stacking aren't told apart. Wavenumbers are with the slab held still, so by the reduced mass the stretch of a bond to one of its atoms is too low, by up to about half where that atom is much the lighter. The layer is held still too, so the stretch of a heavy atom's bond to one of its light atoms can be several times too low. The layer's copies are spectators, and whatever the equation names is added to them. Every structure has that same count, which stay whole on the slab but are arranged anew, and its energy is taken against the layer alone, as its own search arranged it, which needn't be the lowest way. What is added can squeeze the spectators into the rest of a small cell, which can cost more than on a wide face at this coverage. Only a metal atom that is added, bare or in a complex, may bond to spectators, and not if one of its ligands is their like. Any other bond to one counts as another species, and so as another step. Whether such a layer would form, or last at a process's temperature, isn't tested here.", "the_layer_alone_in_rev-vdW-DF2": {"copies_by_their_bonds": {"C to 1 Ir (×5)": 2, "C to 1 Ir (×4)": 1}}, "known_errors": ["Against 9 binding energies of H, O and small molecules on Ru, Rh and Ir, derived from measurements, the mean absolute error was 0.33 eV (29% of the mean size) in rev-vdW-DF2, 0.49 (43%) in r²SCAN+rVV10, 0.33 (29%) in optB88-vdW and 0.29 (25%) in RPBE. In rev-vdW-DF2, all of them were too strong. RPBE's error is mostly that of NH₃ and two alkanes, which it binds too weakly or not at all. In rev-vdW-DF2, 7 differences between them of over 0.2 eV (0.61 on average) were 25% off, and 100% had the right sign. So rev-vdW-DF2 missed our pass mark (0.2 eV and 25%, with differences under 50% off and 85% right in sign). Trends between faces are barely tested. No measured case had a halogen, a precursor or a large ligand, or was on Mo or a compound.", "That check is of clean faces. Among spectators only two values were checked, water's binding among O on Ru and CO's barrier to burning among O on Rh (with 0.44 of a layer, against the measured 0.5), and the mean absolute error was 0.18 eV (20% of the mean size) in rev-vdW-DF2, 0.33 (37%) in r²SCAN+rVV10, 0.18 (21%) in optB88-vdW and 0.27 (30%) in RPBE. These are too few for a pass.", "A lower arrangement may exist. A fragment that is no step's reactant has seldom had such a start.", "Of 161 random states and tops on covered faces, a search twice as long from another seed found one lower by over 0.1 eV for 29 (18%), by 1.12 eV at most, and only a higher one for 25. It found one for 1 of the 2 that had none.", "In 14 random cases with no spin in the narrower cells, VASP's r²SCAN+rVV10 gave the saddles' heights over their two ends within 0.008 eV of this program's on average (1.0% of their mean size), and 0.04 eV at worst."], "search": "The learned potential PET-MAD relaxed 66 starts, and then 32 changes to the lowest. Some were set aside, as a spectator broke up (4 starts); it bonded to a spectator (4 starts); it broke up (3 starts). Another learned potential relaxed the lowest again. DFT relaxed 4 of the proposed structures.", "reaction": "CH4(g) + H2O(g) → CH2OH* + 1.5 H2(g)", "its_energy_eV": {"covered": {"rev-vdW-DF2": 0.46, "r²SCAN+rVV10": 0.39, "optB88-vdW": 0.42, "RPBE": 1.26, "range": "0.87 eV, 138% of their mean size (0.07 eV without RPBE)", "signs": "agree"}, "clean": {"rev-vdW-DF2": 0.23, "r²SCAN+rVV10": 0.16, "optB88-vdW": 0.24, "RPBE": 1.02}}, "rise_from_the_clean_face_eV": {"rev-vdW-DF2": 0.23, "r²SCAN+rVV10": 0.24, "optB88-vdW": 0.18, "RPBE": 0.24, "range": "0.06 eV, 27% of their mean size (0.06 eV without RPBE)", "signs": "agree"}, "in_rev-vdW-DF2": {"bonded": "C to 1 Ir; O to 1 Ir", "bonded_on_the_clean_face": "C to 1 Ir; O to 1 Ir", "bonds_to_the_slab_Å": {"C1–Ir(s)": [2.06], "O4–Ir(s)": [2.26]}, "own_bonds_Å": {"C1–H2": 1.1, "C1–H3": 1.1, "C1–O4": 1.5, "O4–H5": 0.98}, "bader_charge_e": -0.16, "bader_charges_e": {"C1": 0.22, "H2": 0.02, "H3": 0.04, "O4": -0.99, "H5": 0.56}, "work_function_eV": {"the_layer_alone": 4.12, "with_it": 3.97}, "wavenumbers_cm-1": "68 144 171 318 535 596 662 760 1053 1155 1278 1385 2931 3003 3552", "to_the_nearest_spectators_Å": ["O4–H(l) 2.48", "H5–H(l) 2.51", "H2–H(l) 2.80"], "structure_Å": "C1 0.00 0.00 1.93; H2 -0.52 -0.69 2.61; H3 1.03 0.16 2.27; O4 -0.64 1.34 2.07; H5 -1.61 1.18 2.13; Ir(s) -0.05 -0.62 -0.03; Ir(s) -0.55 2.03 -0.08; H(l) 0.00 3.60 2.87; H(l) -3.79 0.86 3.33; H(l) -1.68 -3.25 2.67"}, "notes": ["Some of the clean face's values are from a cell of another width."], "doubts": ["Some of these results are doubtful; see the notes after them."], "notes_on_the_results": {"doubts": ["In rev-vdW-DF2 1 of 4 starts of CH2OH* on the clean face didn't stay as they were. The lowest of those became CHOH* + H*, 0.53 eV below the given state, which may be short-lived."]}, "run_times": ["a search for a fragment's layers with the learned potential PET-MAD (280 atoms): 9,107 s on 16 vCPUs (Intel Xeon).", "anneals by molecular dynamics, and relaxations with a learned potential, and not DFT (168 atoms): 125 s on one shared H100.", "relaxations with a learned potential, and not DFT, 2 runs (168 to 173 atoms): 2 to 3 s each on one shared H100.", "rev-vdW-DF2 relaxation of a slab in our DFT code, 8 runs (168 to 173 atoms): 484 to 1,137 s each on 16 vCPUs (AMD EPYC, Intel Xeon).", "rev-vdW-DF2 single point on a slab in our DFT code, with a search for lower electronic states, 4 runs (168 to 173 atoms): 85 to 659 s each on 16 vCPUs (AMD EPYC, Intel Xeon).", "a search for a fragment's poses with the learned potential PET-MAD (125 atoms): 236 s on 16 vCPUs (AMD EPYC).", "a search for a fragment's poses among spectators with the learned potential PET-MAD (173 atoms): 751 s on 16 vCPUs (AMD EPYC).", "r²SCAN+rVV10 single point on a slab in our DFT code, with a search for lower electronic states, 2 runs (168 to 173 atoms): 577 to 619 s each on 16 vCPUs (Intel Xeon).", "optB88-vdW single point on a slab in our DFT code, with a search for lower electronic states, 2 runs (168 to 173 atoms): 188 to 319 s each on 16 vCPUs (Intel Xeon).", "RPBE single point on a slab in our DFT code, with a search for lower electronic states, 2 runs (168 to 173 atoms): 91 to 93 s each on 16 vCPUs (AMD EPYC, Intel Xeon).", "rev-vdW-DF2 force constants of an adsorbate by finite differences in our DFT code (173 atoms): 1,146 s on 16 vCPUs (AMD EPYC)."]}